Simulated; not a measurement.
{"formula": "RbNaPtP2", "space_group": "Cmcm", "property": "Bader charges", "method": {"name": "r²SCAN, with Bader's analysis of the density", "program": "our DFT code", "known_error": "In our tests on over 100 crystals, our DFT code's and VASP's mean charges of an element differed by 0.01 e in the median, and by about 0.3 e at most, in perchlorates, where our DFT code's match a calculation with all the electrons."}, "notes": ["A Bader charge is not an oxidation state: in a salt it's usually smaller, and in an alloy it also counts how the atoms share the space.", "Our own script averages the atoms' charges, and gives any maximum of the density on a bond between two like atoms of a non-metal or metalloid to those atoms.", "The values leave out spin–orbit coupling."], "structure": {"cell": {"a": 6.456, "b": 12.278, "c": 6.067}, "sites": [["Rb", "4c", 0, 0.402, 0.25], ["Na", "4c", 0, 0.7908, 0.25], ["Pt", "4a", 0, 0, 0], ["P", "8g", 0.1689, 0.123, 0.25]], "relaxed_in": "r²SCAN", "starting_structure": "a calculated one, made by putting other elements into a structure from the Materials Project or the Crystallography Open Database and relaxing it with the learned potential PET-OMat"}, "values": {"mean_charges_e": {"Rb": 0.77, "Na": 0.84, "Pt": -0.49, "P": -0.56}, "mean_basin_volumes_Å3": {"Rb": 27.1, "Na": 10.2, "Pt": 24.6, "P": 29.2}}, "ground_state": {"method": "r²SCAN", "program": "our DFT code", "energy_above_hull_meV_per_atom": 33, "magnetic_order": "none"}, "notes_on_the_results": {"notes": ["The remaining notes are on the crystal's structure and ground state.", "At its size, the gap in r²SCAN is typically 20 to 40% too narrow, by our tests, and can be under half the real one."]}, "run_times": {"this_property": ["Our DFT code, r²SCAN single point with Bader charges (10 atoms, 144 k-points): 23 s on 4 vCPUs (Intel Xeon)."]}}